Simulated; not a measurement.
{"formula": "Sr2Pt4CuAs3", "space_group": "P-4m2", "property": "optical response and colour of a metal", "method": {"name": "r²SCAN", "program": "dft", "known_error": "In our tests on 21 metals, its reflectance near 633 nm missed the measured one by 4 percentage points in the median, but by 19 to 28 in copper, TiN and AuAl₂, and in an earlier test by 38 in VN."}, "notes": ["The spectrum is that of independent particles, without local fields or spin–orbit coupling. The free electrons' damping isn't calculated, but taken as 0.1 eV. The transitions between bands are smeared by 0.1 eV, and their lifetimes, which would smooth peaks and dips, are left out.", "A reflectance is a flat surface's at normal incidence, and the colour is that of its mirror reflection in daylight. They and ε are means over polarisations. The film is free-standing and has that mean ε, and the sunlight is AM1.5G. The sphere is far smaller than the wavelength, and a value for a range is a mean over photon energy. The dip is the lowest clear local minimum from 390 to 750 nm, and its place is only rough.", "The lowest plasmon is taken as the first energy at which ε₁ rises through zero with an ε₂ under 2, or under 5 if that zero is sharp. The strongest peak of energy loss can lie far higher. Over 8 eV ε₁ often grazes zero, so the plasmon can be many eV wide, and another zero could have counted. Its energy hasn't been tested against measurement."], "structure": {"cell": {"a": 4.428, "c": 9.912}, "sites": [["Sr", "2g", 0, 0.5, 0.2555], ["Pt", "1a", 0, 0, 0], ["Pt", "1b", 0.5, 0.5, 0], ["Pt", "2g", 0, 0.5, 0.6196], ["Cu", "1c", 0.5, 0.5, 0.5], ["As", "1d", 0, 0, 0.5], ["As", "2g", 0, 0.5, 0.8693]], "relaxed_in": "r²SCAN", "starting_structure": "a calculated one from the Alexandria database"}, "values": {"unscreened_plasma_energy_of_free_electrons_eV": 4.17, "least_unscreened_plasma_energy_over_polarisations_eV": 3.31, "polarisation_of_plasmon_and_onset": "across c", "lowest_plasmon_eV": 13.71, "interband_onset_eV": null, "reflectance_percent": {"450 nm": 46, "550 nm": 47, "633 nm": 48, "650 nm": 47}, "permittivity_at_633_nm": {"ε1": 1.4, "ε2": 16}, "dip_in_reflectance": {"wavelength_nm": 700, "reflectance_percent": 44}, "interband_ε2": {"0.5 eV": 32, "0.75 eV": 18, "1 eV": 16, "1.25 eV": 15, "1.5 eV": 16, "2 eV": 16, "3 eV": 10, "5 eV": 5.5}, "colour_CIELAB": {"L*": 74, "a*": -1, "b*": 1, "C*": 1}, "sunlight_absorbed_by_an_opaque_piece_percent": 49, "daylight_through_a_10_nm_film_percent": 34, "width_of_hyperbolic_range_eV": 0.0, "absorption_of_a_small_sphere_in_water_um2_per_um3": {"400 to 700 nm": 20, "700 to 1350 nm": 8.6}, "mean_interband_ε2_from_800_to_2500_nm": 18}, "ground_state": {"method": "r²SCAN", "program": "dft", "energy_above_hull_meV_per_atom": 68, "magnetic_order": "none"}, "notes_on_the_results": {"notes": ["The free electrons' plasma energy is 4.17 eV (4.5 across c and 3.3 along c). The plasmon is given for light polarised across c, where the crystal conducts best. That polarisation's ε₁ first rises through zero at 1.34 eV, but with an ε₂ of 11 that is too damped to count as a plasmon. The lowest zero that is sharp, or has little loss, is the plasmon at 13.71 eV.", "Up to 8 eV, the mean ε₂ of the transitions between bands has a local peak of 6.8 at 6.1 eV. For light polarised across c, the ε₂ of the transitions between bands is already over 1 at 0.3 eV, the lowest energy that is looked at, so no onset is given. A clear window, in which it stays under 1 just above the plasmon, is looked for only where the plasmon lies under 5 eV.", "At 633 nm, by axis, ε is 5.0 + 13i across c and −5.8 + 24i along c. Depending on the polarisation, it reflects 41% across c and 61% along c, a contrast of 20 points.", "Between 0.5 and 5 eV, a small sphere of it in water absorbs with its most prominent peak at 2.86 eV, where its cross-section for each volume is 33 μm² per μm³ and ε is −2.0 + 4.7i for the polarisation that absorbs most. By 5 eV that cross-section has risen further, to 51. The sphere's plasmon needs ε₁ near −3.5 and a small ε₂.", "From 1.82 eV to 3.04 eV, ε₁ is negative for one polarisation and positive for another, and that is the widest of several such stretches. But to count as hyperbolic it has to be larger in size than ε₂ in both, and no such range is 0.05 eV wide. Within that stretch it comes nearest at 2.24 eV, where ε is 6.8 + 12i across c and −7.7 + 12i along c."]}, "run_times": {"this_property": ["r²SCAN single point with independent-particle optics (10 atoms, 294 k-points, 147-point k-mesh for the optics, 168 bands, k·p interpolation between the k-points): 69 s on 4 vCPUs (AMD EPYC)."]}}